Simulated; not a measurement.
{"material": "amorphous PScO₄ on GaN", "family": "amorphous insulators on GaN and silicon carbide", "design": {"channel": "GaN", "host": "P", "guest": "Sc", "share": 0.5, "nitrogen": 0}, "what": "one periodic stack of amorphous PScO₄ and GaN(0001), with two interfaces", "formula": "Ga120Sc19H18N120O85P19", "method": "Quenched from the melt with the learned potential PET-MAD, and partly relaxed in r²SCAN with the channel's inner planes held. The barriers use this stack's line-up, HSE06 edges for the channel, and dielectric-dependent PBE0 edges for the vibrating glass. The channel is two mirrored halves, whose backs are capped with hydrogen and face each other across a gap.", "check_against_measurements": {"summary": "Barriers for holes were compared with 18 photoemission values from three groups, mostly of simple oxides on GaN. A change of insulator within one group's values was 0.63 eV off, against 1.03 eV for predicting no change, but among the metal oxides alone it was hardly better than predicting no change. Barriers for electrons failed the same check (1.6 eV off, no better than no change), and oxynitrides, the interface's own dipole and the other properties are unchecked.", "properties": {"barrier for holes": {"bar": "missed, with an error in a change of 0.63 eV, where 0.5 was allowed and predicting no change gives 1.03", "least_change_taken_as_resolved": "0.65 eV"}}, "failed": {"barrier for electrons": "an error in a change of 1.63 eV, against a bar of 0.50 and 1.60 for predicting no change"}}, "known_limit": "Against 12 measured cases on GaN and SiC, ten of this method's conduction edges were within about 0.8 eV, as often high as low. MgO's was about 3 eV too low, and that of an oxide of Al and Ti 1.5 eV too high. So a change in the barrier for electrons between insulators was no better than predicting none.", "caveats": ["By our own rule, a cell is partly crystallised if its cations' strongest Bragg peak is over half a perfect crystal's. Glassy ones have 0.15 to 0.4 of it, and some lie between.", "The hybrid's gaps of these glasses can miss those of real films by about 2 eV either way. Silica's is 9.9 eV against a measured 8.9 (Afanas'ev and Stesmans, 2000), and MgO's barriers on GaN are 2.3 eV for holes and 0.1 for electrons, against a measured 1.2 and 2.8 (Supardan and colleagues, 2019)."], "quench_ps": 13.8, "partly_crystallised": false, "strongest_bragg_peak_of_the_cations": 0.208, "barriers_ev": {"electrons": 3.797, "holes": 1.257}, "r2scan_gap_at_one_k_point_ev": 1.982, "largest_force_left_ev_angstrom": 0.083, "structure_from_learned_potential": {"lattice_angstrom": [[9.567, 5.524, 0.0], [-9.567, 5.524, 0.0], [0.0, 0.0, 46.334]], "sites_fractional": [["Ga", 0.0008, 0.5011, 0.6068], ["Ga", 0.169, 0.8314, 0.606], ["Ga", 0.9957, 0.9951, 0.6043], ["Ga", 0.1654, 0.3336, 0.6043], ["Ga", 0.3343, 0.6701, 0.605], ["Ga", 0.3333, 0.1693, 0.6055], ["Ga", 0.4948, 0.496, 0.6046], ["Ga", 0.6625, 0.839, 0.6048], ["Ga", 0.504, 0.0037, 0.6035], ["Ga", 0.6662, 0.3328, 0.607], ["Ga", 0.8366, 0.6659, 0.604], ["Ga", 0.8313, 0.1672, 0.6068], ["N", 0.1656, 0.6645, 0.5913], ["N", 0.3324, 0.003, 0.5922], ["N", 0.1626, 0.1639, 0.5922], ["N", 0.3317, 0.5001, 0.5913], ["N", 0.4984, 0.835, 0.5895], ["N", 0.4998, 0.3341, 0.5917], ["N", 0.6656, 0.6667, 0.5939], ["N", 0.8332, 0.0019, 0.5917], ["N", 0.6706, 0.1705, 0.5909], ["N", 0.8334, 0.4991, 0.5921], ["N", 0.0027, 0.8334, 0.5913], ["N", 0.9989, 0.3329, 0.5926], ["Ga", 0.1664, 0.6661, 0.5496], ["Ga", 0.3329, 0.0002, 0.5497], ["Ga", 0.1662, 0.1662, 0.5495], ["Ga", 0.3331, 0.5005, 0.5492], ["Ga", 0.4995, 0.8335, 0.5486], ["Ga", 0.5005, 0.3332, 0.5496], ["Ga", 0.6664, 0.6668, 0.5499], ["Ga", 0.8332, 0.0009, 0.5495], ["Ga", 0.6677, 0.1675, 0.5494], ["Ga", 0.8334, 0.4991, 0.5498], ["Ga", 0.0012, 0.8336, 0.5492], ["Ga", 0.9993, 0.3333, 0.55], ["N", 0.0, 0.5, 0.5357], ["N", 0.1667, 0.8333, 0.5357], ["N", 0.0, 0.0, 0.5357], ["N", 0.1667, 0.3333, 0.5357], ["N", 0.3333, 0.6667, 0.5357], ["N", 0.3333, 0.1667, 0.5357], ["N", 0.5, 0.5, 0.5357], ["N", 0.6667, 0.8333, 0.5357], ["N", 0.5, 0.0, 0.5357], ["N", 0.6667, 0.3333, 0.5357], ["N", 0.8333, 0.6667, 0.5357], ["N", 0.8333, 0.1667, 0.5357], ["Ga", 0.0, 0.5, 0.4934], ["Ga", 0.1667, 0.8333, 0.4934], ["Ga", 0.0, 0.0, 0.4934], ["Ga", 0.1667, 0.3333, 0.4934], ["Ga", 0.3333, 0.6667, 0.4934], ["Ga", 0.3333, 0.1667, 0.4934], ["Ga", 0.5, 0.5, 0.4934], ["Ga", 0.6667, 0.8333, 0.4934], ["Ga", 0.5, 0.0, 0.4934], ["Ga", 0.6667, 0.3333, 0.4934], ["Ga", 0.8333, 0.6667, 0.4934], ["Ga", 0.8333, 0.1667, 0.4934], ["N", 0.1667, 0.6667, 0.4796], ["N", 0.3333, 1.0, 0.4796], ["N", 0.1667, 0.1667, 0.4796], ["N", 0.3333, 0.5, 0.4796], ["N", 0.5, 0.8333, 0.4796], ["N", 0.5, 0.3333, 0.4796], ["N", 0.6667, 0.6667, 0.4796], ["N", 0.8333, 1.0, 0.4796], ["N", 0.6667, 0.1667, 0.4796], ["N", 0.8333, 0.5, 0.4796], ["N", 0.0, 0.8333, 0.4796], ["N", 1.0, 0.3333, 0.4796], ["Ga", 0.1667, 0.6667, 0.4374], ["Ga", 0.3333, 1.0, 0.4374], ["Ga", 0.1667, 0.1667, 0.4374], ["Ga", 0.3333, 0.5, 0.4374], ["Ga", 0.5, 0.8333, 0.4374], ["Ga", 0.5, 0.3333, 0.4374], ["Ga", 0.6667, 0.6667, 0.4374], ["Ga", 0.8333, 1.0, 0.4374], ["Ga", 0.6667, 0.1667, 0.4374], ["Ga", 0.8333, 0.5, 0.4374], ["Ga", 0.0, 0.8333, 0.4374], ["Ga", 1.0, 0.3333, 0.4374], ["N", 0.0, 0.5, 0.4236], ["N", 0.1667, 0.8333, 0.4236], ["N", 0.0, 0.0, 0.4236], ["N", 0.1667, 0.3333, 0.4236], ["N", 0.3333, 0.6667, 0.4236], ["N", 0.3333, 0.1667, 0.4236], ["N", 0.5, 0.5, 0.4236], ["N", 0.6667, 0.8333, 0.4236], ["N", 0.5, 0.0, 0.4236], ["N", 0.6667, 0.3333, 0.4236], ["N", 0.8333, 0.6667, 0.4236], ["N", 0.8333, 0.1667, 0.4236], ["Ga", 0.0, 0.5, 0.3813], ["Ga", 0.1667, 0.8333, 0.3813], ["Ga", 0.0, 0.0, 0.3813], ["Ga", 0.1667, 0.3333, 0.3813], ["Ga", 0.3333, 0.6667, 0.3813], ["Ga", 0.3333, 0.1667, 0.3813], ["Ga", 0.5, 0.5, 0.3813], ["Ga", 0.6667, 0.8333, 0.3813], ["Ga", 0.5, 0.0, 0.3813], ["Ga", 0.6667, 0.3333, 0.3813], ["Ga", 0.8333, 0.6667, 0.3813], ["Ga", 0.8333, 0.1667, 0.3813], ["N", 0.1667, 0.6667, 0.3675], ["N", 0.3333, 1.0, 0.3675], ["N", 0.1667, 0.1667, 0.3675], ["N", 0.3333, 0.5, 0.3675], ["N", 0.5, 0.8333, 0.3675], ["N", 0.5, 0.3333, 0.3675], ["N", 0.6667, 0.6667, 0.3675], ["N", 0.8333, 1.0, 0.3675], ["N", 0.6667, 0.1667, 0.3675], ["N", 0.8333, 0.5, 0.3675], ["N", 0.0, 0.8333, 0.3675], ["N", 1.0, 0.3333, 0.3675], ["H", 0.3333, 1.0, 0.3455], ["H", 0.1667, 0.1667, 0.3455], ["H", 0.3333, 0.5, 0.3455], ["H", 0.5, 0.8333, 0.3455], ["H", 0.6667, 0.6667, 0.3455], ["H", 0.6667, 0.1667, 0.3455], ["H", 0.8333, 0.5, 0.3455], ["H", 0.0, 0.8333, 0.3455], ["H", 1.0, 0.3333, 0.3455], ["Ga", 0.999, 0.4969, 0.0005], ["Ga", 0.1643, 0.8289, 0.001], ["Ga", 0.0027, 0.9984, 0.0007], ["Ga", 0.168, 0.3256, 0.999], ["Ga", 0.3286, 0.6645, 0.9984], ["Ga", 0.3316, 0.1625, 0.0021], ["Ga", 0.5076, 0.4974, 0.9978], ["Ga", 0.6593, 0.8246, 0.0009], ["Ga", 0.5, 0.999, 0.0012], ["Ga", 0.6655, 0.3258, 0.0017], ["Ga", 0.8332, 0.6624, 0.0007], ["Ga", 0.8296, 0.1613, 0.0012], ["N", 0.1648, 0.6622, 0.015], ["N", 0.3313, 0.9948, 0.0141], ["N", 0.1656, 0.1636, 0.016], ["N", 0.337, 0.4987, 0.0105], ["N", 0.4949, 0.8292, 0.0136], ["N", 0.4999, 0.3301, 0.0139], ["N", 0.6671, 0.663, 0.0142], ["N", 0.8302, 0.9923, 0.0126], ["N", 0.6656, 0.1616, 0.0164], ["N", 0.832, 0.4951, 0.014], ["N", 0.998, 0.8296, 0.0138], ["N", 0.0011, 0.3294, 0.0124], ["Ga", 0.1669, 0.6662, 0.0564], ["Ga", 0.3332, 0.9992, 0.0563], ["Ga", 0.1665, 0.1666, 0.0569], ["Ga", 0.3343, 0.5001, 0.0546], ["Ga", 0.4988, 0.8327, 0.0559], ["Ga", 0.5001, 0.3334, 0.056], ["Ga", 0.6665, 0.6657, 0.0561], ["Ga", 0.833, 0.9988, 0.0557], ["Ga", 0.6665, 0.1661, 0.0572], ["Ga", 0.8334, 0.4994, 0.0562], ["Ga", 0.9999, 0.833, 0.0561], ["Ga", 0.0007, 0.3331, 0.0555], ["N", 0.0, 0.5, 0.0699], ["N", 0.1667, 0.8333, 0.0699], ["N", 0.0, 0.0, 0.0699], ["N", 0.1667, 0.3333, 0.0699], ["N", 0.3333, 0.6667, 0.0699], ["N", 0.3333, 0.1667, 0.0699], ["N", 0.5, 0.5, 0.0699], ["N", 0.6667, 0.8333, 0.0699], ["N", 0.5, 0.0, 0.0699], ["N", 0.6667, 0.3333, 0.0699], ["N", 0.8333, 0.6667, 0.0699], ["N", 0.8333, 0.1667, 0.0699], ["Ga", 0.0, 0.5, 0.1121], ["Ga", 0.1667, 0.8333, 0.1121], ["Ga", 0.0, 0.0, 0.1121], ["Ga", 0.1667, 0.3333, 0.1121], ["Ga", 0.3333, 0.6667, 0.1121], ["Ga", 0.3333, 0.1667, 0.1121], ["Ga", 0.5, 0.5, 0.1121], ["Ga", 0.6667, 0.8333, 0.1121], ["Ga", 0.5, 0.0, 0.1121], ["Ga", 0.6667, 0.3333, 0.1121], ["Ga", 0.8333, 0.6667, 0.1121], ["Ga", 0.8333, 0.1667, 0.1121], ["N", 0.1667, 0.6667, 0.1259], ["N", 0.3333, 1.0, 0.1259], ["N", 0.1667, 0.1667, 0.1259], ["N", 0.3333, 0.5, 0.1259], ["N", 0.5, 0.8333, 0.1259], ["N", 0.5, 0.3333, 0.1259], ["N", 0.6667, 0.6667, 0.1259], ["N", 0.8333, 1.0, 0.1259], ["N", 0.6667, 0.1667, 0.1259], ["N", 0.8333, 0.5, 0.1259], ["N", 0.0, 0.8333, 0.1259], ["N", 1.0, 0.3333, 0.1259], ["Ga", 0.1667, 0.6667, 0.1682], ["Ga", 0.3333, 1.0, 0.1682], ["Ga", 0.1667, 0.1667, 0.1682], ["Ga", 0.3333, 0.5, 0.1682], ["Ga", 0.5, 0.8333, 0.1682], ["Ga", 0.5, 0.3333, 0.1682], ["Ga", 0.6667, 0.6667, 0.1682], ["Ga", 0.8333, 1.0, 0.1682], ["Ga", 0.6667, 0.1667, 0.1682], ["Ga", 0.8333, 0.5, 0.1682], ["Ga", 0.0, 0.8333, 0.1682], ["Ga", 1.0, 0.3333, 0.1682], ["N", 0.0, 0.5, 0.182], ["N", 0.1667, 0.8333, 0.182], ["N", 0.0, 0.0, 0.182], ["N", 0.1667, 0.3333, 0.182], ["N", 0.3333, 0.6667, 0.182], ["N", 0.3333, 0.1667, 0.182], ["N", 0.5, 0.5, 0.182], ["N", 0.6667, 0.8333, 0.182], ["N", 0.5, 0.0, 0.182], ["N", 0.6667, 0.3333, 0.182], ["N", 0.8333, 0.6667, 0.182], ["N", 0.8333, 0.1667, 0.182], ["Ga", 0.0, 0.5, 0.2242], ["Ga", 0.1667, 0.8333, 0.2242], ["Ga", 0.0, 0.0, 0.2242], ["Ga", 0.1667, 0.3333, 0.2242], ["Ga", 0.3333, 0.6667, 0.2242], ["Ga", 0.3333, 0.1667, 0.2242], ["Ga", 0.5, 0.5, 0.2242], ["Ga", 0.6667, 0.8333, 0.2242], ["Ga", 0.5, 0.0, 0.2242], ["Ga", 0.6667, 0.3333, 0.2242], ["Ga", 0.8333, 0.6667, 0.2242], ["Ga", 0.8333, 0.1667, 0.2242], ["N", 0.1667, 0.6667, 0.238], ["N", 0.3333, 1.0, 0.238], ["N", 0.1667, 0.1667, 0.238], ["N", 0.3333, 0.5, 0.238], ["N", 0.5, 0.8333, 0.238], ["N", 0.5, 0.3333, 0.238], ["N", 0.6667, 0.6667, 0.238], ["N", 0.8333, 1.0, 0.238], ["N", 0.6667, 0.1667, 0.238], ["N", 0.8333, 0.5, 0.238], ["N", 0.0, 0.8333, 0.238], ["N", 1.0, 0.3333, 0.238], ["H", 0.3333, 1.0, 0.26], ["H", 0.1667, 0.1667, 0.26], ["H", 0.3333, 0.5, 0.26], ["H", 0.5, 0.8333, 0.26], ["H", 0.6667, 0.6667, 0.26], ["H", 0.6667, 0.1667, 0.26], ["H", 0.8333, 0.5, 0.26], ["H", 0.0, 0.8333, 0.26], ["H", 1.0, 0.3333, 0.26], ["O", 0.9327, 0.8701, 0.7755], ["O", 0.0983, 0.1269, 0.7384], ["P", 0.0476, 0.6326, 0.8859], ["P", 0.5078, 0.4, 0.8637], ["O", 0.6748, 0.2927, 0.9628], ["O", 0.7344, 0.672, 0.7436], ["O", 0.5476, 0.6039, 0.7039], ["O", 0.307, 0.1508, 0.963], ["O", 0.5147, 0.0161, 0.6424], ["P", 0.1442, 0.6651, 0.9496], ["O", 0.8245, 0.4016, 0.7661], ["O", 0.075, 0.2156, 0.852], ["O", 0.0185, 0.5281, 0.9605], ["O", 0.1832, 0.0188, 0.8143], ["O", 0.2806, 0.6699, 0.9591], ["Sc", 0.3141, 0.7001, 0.8352], ["O", 0.684, 0.683, 0.923], ["O", 0.4472, 0.4752, 0.6467], ["Sc", 0.756, 0.0301, 0.8919], ["O", 0.5593, 0.3022, 0.8735], ["P", 0.1772, 0.1496, 0.95], ["O", 0.323, 0.2112, 0.6448], ["P", 0.1528, 0.4194, 0.7778], ["O", 0.1378, 0.6723, 0.9161], ["O", 0.5252, 0.029, 0.9617], ["O", 0.8346, 0.1683, 0.6475], ["Sc", 0.0299, 0.6536, 0.6742], ["O", 0.3875, 0.3296, 0.8427], ["O", 0.4337, 0.4319, 0.8918], ["O", 0.1816, 0.3341, 0.6459], ["O", 0.5453, 0.8927, 0.7726], ["O", 0.4335, 0.0726, 0.6887], ["O", 0.7865, 0.8886, 0.8722], ["Sc", 0.2904, 0.2891, 0.7347], ["O", 0.2077, 0.7567, 0.6991], ["Sc", 0.9013, 0.1987, 0.83], ["O", 0.3664, 0.6954, 0.6435], ["Sc", 0.7746, 0.4175, 0.725], ["Sc", 0.7409, 0.3194, 0.8877], ["O", 0.1774, 0.2855, 0.9603], ["P", 0.6967, 0.5592, 0.9411], ["O", 0.4343, 0.6166, 0.9217], ["Sc", 0.5214, 0.6834, 0.6667], ["O", 0.0128, 0.8384, 0.6861], ["O", 0.6077, 0.196, 0.7274], ["O", 0.2141, 0.443, 0.9008], ["P", 0.2608, 0.6549, 0.7083], ["O", 0.3552, 0.1493, 0.7337], ["P", 0.6177, 0.9161, 0.8022], ["O", 0.7635, 0.7747, 0.6758], ["O", 0.3442, 0.3289, 0.7824], ["O", 0.0414, 0.0212, 0.9617], ["P", 0.4297, 0.4889, 0.7855], ["O", 0.1439, 0.7948, 0.9614], ["O", 0.8766, 0.9379, 0.718], ["P", 0.663, 0.1563, 0.951], ["P", 0.3152, 0.3339, 0.6581], ["P", 0.4472, 0.0991, 0.7212], ["O", 0.4098, 0.7336, 0.6953], ["P", 0.8711, 0.8949, 0.8026], ["O", 0.9222, 0.142, 0.9117], ["Sc", 0.6563, 0.0374, 0.7379], ["O", 0.7124, 0.069, 0.8078], ["O", 0.513, 0.8391, 0.8261], ["O", 0.8226, 0.6467, 0.9608], ["O", 0.0761, 0.5052, 0.779], ["O", 0.6118, 0.8706, 0.9182], ["P", 0.9572, 0.0934, 0.726], ["Sc", 0.0958, 0.2326, 0.894], ["Sc", 0.7975, 0.9915, 0.6729], ["O", 0.7194, 0.4782, 0.9184], ["O", 0.3064, 0.5312, 0.7918], ["Sc", 0.0818, 0.8258, 0.8007], ["O", 0.1757, 0.3856, 0.748], ["O", 0.9537, 0.9514, 0.6451], ["O", 0.7826, 0.1894, 0.8647], ["O", 0.6573, 0.3219, 0.6455], ["O", 0.8882, 0.6898, 0.6443], ["Sc", 0.3622, 0.8645, 0.6649], ["O", 0.9448, 0.477, 0.8867], ["O", 0.9401, 0.6064, 0.8008], ["O", 0.8305, 0.3299, 0.6937], ["O", 0.3095, 0.3306, 0.6905], ["O", 0.0882, 0.301, 0.799], ["O", 0.5873, 0.4236, 0.7276], ["O", 0.7875, 0.1427, 0.9625], ["O", 0.9765, 0.1686, 0.6962], ["Sc", 0.9922, 0.3428, 0.6736], ["O", 0.1638, 0.6738, 0.8636], ["Sc", 0.9481, 0.7907, 0.733], ["O", 0.1205, 0.8179, 0.7574], ["P", 0.5807, 0.7379, 0.9319], ["O", 0.4672, 0.5346, 0.7523], ["O", 0.9129, 0.6071, 0.7124], ["Sc", 0.6502, 0.1787, 0.6695], ["O", 0.5763, 0.7416, 0.9647], ["O", 0.6684, 0.1616, 0.9181], ["O", 0.6496, 0.8566, 0.6436], ["O", 0.2752, 0.6538, 0.7407], ["O", 0.7101, 0.8416, 0.7987], ["P", 0.3652, 0.528, 0.8931], ["P", 0.5978, 0.5662, 0.7305], ["O", 0.1572, 0.5134, 0.6954], ["Sc", 0.2936, 0.8125, 0.7637], ["O", 0.8898, 0.8032, 0.8252], ["P", 0.9043, 0.8143, 0.6632], ["O", 0.4264, 0.9667, 0.7367], ["O", 0.6618, 0.0074, 0.6969], ["O", 0.5624, 0.4835, 0.9595], ["O", 0.8918, 0.3697, 0.8165], ["O", 0.1829, 0.8142, 0.645], ["O", 0.3969, 0.6196, 0.867], ["O", 0.2479, 0.7794, 0.8054], ["O", 0.0057, 0.4976, 0.6465], ["O", 0.9757, 0.7184, 0.8833], ["P", 0.9207, 0.4684, 0.7917], ["O", 0.1876, 0.1469, 0.9177], ["Sc", 0.8067, 0.7341, 0.8656], ["Sc", 0.1948, 0.1925, 0.8206], ["O", 0.8649, 0.1254, 0.7459], ["O", 0.942, 0.0464, 0.811], ["O", 0.5437, 0.5646, 0.8055], ["O", 0.6331, 0.5437, 0.8578]]}, "structure_after_r2scan": {"lattice_angstrom": [[9.567, 5.524, 0.0], [-9.567, 5.524, 0.0], [0.0, 0.0, 46.334]], "sites_fractional": [["Ga", 0.0031, 0.5033, 0.6068], ["Ga", 0.1717, 0.8337, 0.6063], ["Ga", 0.9974, 0.9964, 0.6044], ["Ga", 0.167, 0.3352, 0.6042], ["Ga", 0.336, 0.6723, 0.6053], ["Ga", 0.3346, 0.1707, 0.6055], ["Ga", 0.4963, 0.4974, 0.6048], ["Ga", 0.6645, 0.8412, 0.6051], ["Ga", 0.5061, 0.0059, 0.6037], ["Ga", 0.6685, 0.3348, 0.6065], ["Ga", 0.8387, 0.6674, 0.6043], ["Ga", 0.8338, 0.169, 0.6068], ["N", 0.1677, 0.6671, 0.5913], ["N", 0.3346, 0.0051, 0.5921], ["N", 0.164, 0.1653, 0.5921], ["N", 0.3334, 0.502, 0.5913], ["N", 0.5004, 0.8372, 0.5897], ["N", 0.501, 0.3355, 0.5916], ["N", 0.6673, 0.6681, 0.5941], ["N", 0.8353, 0.0035, 0.5916], ["N", 0.6729, 0.1721, 0.5908], ["N", 0.8359, 0.5016, 0.5919], ["N", 0.0046, 0.8349, 0.5913], ["N", 0.001, 0.3349, 0.5924], ["Ga", 0.1667, 0.6665, 0.5498], ["Ga", 0.3332, 0.0004, 0.5499], ["Ga", 0.1663, 0.1663, 0.5496], ["Ga", 0.3332, 0.5009, 0.5493], ["Ga", 0.4997, 0.8337, 0.5488], ["Ga", 0.5006, 0.3334, 0.5496], ["Ga", 0.6667, 0.667, 0.5501], ["Ga", 0.8334, 0.0012, 0.5496], ["Ga", 0.668, 0.1675, 0.5495], ["Ga", 0.8338, 0.4995, 0.5499], ["Ga", 0.0015, 0.8338, 0.5494], ["Ga", 0.9995, 0.3336, 0.55], ["N", 0.0, 0.5, 0.5357], ["N", 0.1667, 0.8333, 0.5357], ["N", 0.0, 0.0, 0.5357], ["N", 0.1667, 0.3333, 0.5357], ["N", 0.3333, 0.6667, 0.5357], ["N", 0.3333, 0.1667, 0.5357], ["N", 0.5, 0.5, 0.5357], ["N", 0.6667, 0.8333, 0.5357], ["N", 0.5, 0.0, 0.5357], ["N", 0.6667, 0.3333, 0.5357], ["N", 0.8333, 0.6667, 0.5357], ["N", 0.8333, 0.1667, 0.5357], ["Ga", 0.0, 0.5, 0.4934], ["Ga", 0.1667, 0.8333, 0.4934], ["Ga", 0.0, 0.0, 0.4934], ["Ga", 0.1667, 0.3333, 0.4934], ["Ga", 0.3333, 0.6667, 0.4934], ["Ga", 0.3333, 0.1667, 0.4934], ["Ga", 0.5, 0.5, 0.4934], ["Ga", 0.6667, 0.8333, 0.4934], ["Ga", 0.5, 0.0, 0.4934], ["Ga", 0.6667, 0.3333, 0.4934], ["Ga", 0.8333, 0.6667, 0.4934], ["Ga", 0.8333, 0.1667, 0.4934], ["N", 0.1667, 0.6667, 0.4796], ["N", 0.3333, 1.0, 0.4796], ["N", 0.1667, 0.1667, 0.4796], ["N", 0.3333, 0.5, 0.4796], ["N", 0.5, 0.8333, 0.4796], ["N", 0.5, 0.3333, 0.4796], ["N", 0.6667, 0.6667, 0.4796], ["N", 0.8333, 1.0, 0.4796], ["N", 0.6667, 0.1667, 0.4796], ["N", 0.8333, 0.5, 0.4796], ["N", 0.0, 0.8333, 0.4796], ["N", 1.0, 0.3333, 0.4796], ["Ga", 0.1667, 0.6667, 0.4374], ["Ga", 0.3333, 1.0, 0.4374], ["Ga", 0.1667, 0.1667, 0.4374], ["Ga", 0.3333, 0.5, 0.4374], ["Ga", 0.5, 0.8333, 0.4374], ["Ga", 0.5, 0.3333, 0.4374], ["Ga", 0.6667, 0.6667, 0.4374], ["Ga", 0.8333, 1.0, 0.4374], ["Ga", 0.6667, 0.1667, 0.4374], ["Ga", 0.8333, 0.5, 0.4374], ["Ga", 0.0, 0.8333, 0.4374], ["Ga", 1.0, 0.3333, 0.4374], ["N", 0.0, 0.5, 0.4236], ["N", 0.1667, 0.8333, 0.4236], ["N", 0.0, 0.0, 0.4236], ["N", 0.1667, 0.3333, 0.4236], ["N", 0.3333, 0.6667, 0.4236], ["N", 0.3333, 0.1667, 0.4236], ["N", 0.5, 0.5, 0.4236], ["N", 0.6667, 0.8333, 0.4236], ["N", 0.5, 0.0, 0.4236], ["N", 0.6667, 0.3333, 0.4236], ["N", 0.8333, 0.6667, 0.4236], ["N", 0.8333, 0.1667, 0.4236], ["Ga", 0.0, 0.5, 0.3813], ["Ga", 0.1667, 0.8333, 0.3813], ["Ga", 0.0, 0.0, 0.3813], ["Ga", 0.1667, 0.3333, 0.3813], ["Ga", 0.3333, 0.6667, 0.3813], ["Ga", 0.3333, 0.1667, 0.3813], ["Ga", 0.5, 0.5, 0.3813], ["Ga", 0.6667, 0.8333, 0.3813], ["Ga", 0.5, 0.0, 0.3813], ["Ga", 0.6667, 0.3333, 0.3813], ["Ga", 0.8333, 0.6667, 0.3813], ["Ga", 0.8333, 0.1667, 0.3813], ["N", 0.1667, 0.6667, 0.3675], ["N", 0.3333, 1.0, 0.3675], ["N", 0.1667, 0.1667, 0.3675], ["N", 0.3333, 0.5, 0.3675], ["N", 0.5, 0.8333, 0.3675], ["N", 0.5, 0.3333, 0.3675], ["N", 0.6667, 0.6667, 0.3675], ["N", 0.8333, 1.0, 0.3675], ["N", 0.6667, 0.1667, 0.3675], ["N", 0.8333, 0.5, 0.3675], ["N", 0.0, 0.8333, 0.3675], ["N", 1.0, 0.3333, 0.3675], ["H", 0.3333, 1.0, 0.3455], ["H", 0.1667, 0.1667, 0.3455], ["H", 0.3333, 0.5, 0.3455], ["H", 0.5, 0.8333, 0.3455], ["H", 0.6667, 0.6667, 0.3455], ["H", 0.6667, 0.1667, 0.3455], ["H", 0.8333, 0.5, 0.3455], ["H", 0.0, 0.8333, 0.3455], ["H", 1.0, 0.3333, 0.3455], ["Ga", 0.999, 0.4992, 0.0003], ["Ga", 0.164, 0.831, 0.0014], ["Ga", 0.0024, 0.9998, 0.0005], ["Ga", 0.1676, 0.3271, 0.9987], ["Ga", 0.3286, 0.6673, 0.9983], ["Ga", 0.3315, 0.1642, 0.0019], ["Ga", 0.5071, 0.4997, 0.9977], ["Ga", 0.659, 0.8266, 0.0009], ["Ga", 0.4999, 0.0013, 0.0008], ["Ga", 0.6652, 0.3283, 0.0017], ["Ga", 0.8328, 0.6647, 0.0006], ["Ga", 0.8289, 0.1636, 0.0007], ["N", 0.1647, 0.664, 0.0152], ["N", 0.3317, 0.9969, 0.0141], ["N", 0.1656, 0.1652, 0.0159], ["N", 0.3363, 0.5006, 0.0104], ["N", 0.4948, 0.8316, 0.0136], ["N", 0.4995, 0.3323, 0.0138], ["N", 0.6666, 0.6649, 0.0143], ["N", 0.8302, 0.9949, 0.0124], ["N", 0.6654, 0.1638, 0.0163], ["N", 0.8322, 0.4975, 0.0139], ["N", 0.9975, 0.8313, 0.014], ["N", 0.0009, 0.3312, 0.0122], ["Ga", 0.1668, 0.6663, 0.0564], ["Ga", 0.3333, 0.9996, 0.0562], ["Ga", 0.1665, 0.1668, 0.0568], ["Ga", 0.3341, 0.5003, 0.0545], ["Ga", 0.4986, 0.8331, 0.0558], ["Ga", 0.5, 0.3337, 0.0559], ["Ga", 0.6665, 0.666, 0.0561], ["Ga", 0.833, 0.9992, 0.0555], ["Ga", 0.6663, 0.1662, 0.0571], ["Ga", 0.8335, 0.4998, 0.056], ["Ga", 0.9996, 0.8331, 0.0561], ["Ga", 0.0006, 0.3333, 0.0553], ["N", 0.0, 0.5, 0.0699], ["N", 0.1667, 0.8333, 0.0699], ["N", 0.0, 0.0, 0.0699], ["N", 0.1667, 0.3333, 0.0699], ["N", 0.3333, 0.6667, 0.0699], ["N", 0.3333, 0.1667, 0.0699], ["N", 0.5, 0.5, 0.0699], ["N", 0.6667, 0.8333, 0.0699], ["N", 0.5, 0.0, 0.0699], ["N", 0.6667, 0.3333, 0.0699], ["N", 0.8333, 0.6667, 0.0699], ["N", 0.8333, 0.1667, 0.0699], ["Ga", 0.0, 0.5, 0.1121], ["Ga", 0.1667, 0.8333, 0.1121], ["Ga", 0.0, 0.0, 0.1121], ["Ga", 0.1667, 0.3333, 0.1121], ["Ga", 0.3333, 0.6667, 0.1121], ["Ga", 0.3333, 0.1667, 0.1121], ["Ga", 0.5, 0.5, 0.1121], ["Ga", 0.6667, 0.8333, 0.1121], ["Ga", 0.5, 0.0, 0.1121], ["Ga", 0.6667, 0.3333, 0.1121], ["Ga", 0.8333, 0.6667, 0.1121], ["Ga", 0.8333, 0.1667, 0.1121], ["N", 0.1667, 0.6667, 0.1259], ["N", 0.3333, 1.0, 0.1259], ["N", 0.1667, 0.1667, 0.1259], ["N", 0.3333, 0.5, 0.1259], ["N", 0.5, 0.8333, 0.1259], ["N", 0.5, 0.3333, 0.1259], ["N", 0.6667, 0.6667, 0.1259], ["N", 0.8333, 1.0, 0.1259], ["N", 0.6667, 0.1667, 0.1259], ["N", 0.8333, 0.5, 0.1259], ["N", 0.0, 0.8333, 0.1259], ["N", 1.0, 0.3333, 0.1259], ["Ga", 0.1667, 0.6667, 0.1682], ["Ga", 0.3333, 1.0, 0.1682], ["Ga", 0.1667, 0.1667, 0.1682], ["Ga", 0.3333, 0.5, 0.1682], ["Ga", 0.5, 0.8333, 0.1682], ["Ga", 0.5, 0.3333, 0.1682], ["Ga", 0.6667, 0.6667, 0.1682], ["Ga", 0.8333, 1.0, 0.1682], ["Ga", 0.6667, 0.1667, 0.1682], ["Ga", 0.8333, 0.5, 0.1682], ["Ga", 0.0, 0.8333, 0.1682], ["Ga", 1.0, 0.3333, 0.1682], ["N", 0.0, 0.5, 0.182], ["N", 0.1667, 0.8333, 0.182], ["N", 0.0, 0.0, 0.182], ["N", 0.1667, 0.3333, 0.182], ["N", 0.3333, 0.6667, 0.182], ["N", 0.3333, 0.1667, 0.182], ["N", 0.5, 0.5, 0.182], ["N", 0.6667, 0.8333, 0.182], ["N", 0.5, 0.0, 0.182], ["N", 0.6667, 0.3333, 0.182], ["N", 0.8333, 0.6667, 0.182], ["N", 0.8333, 0.1667, 0.182], ["Ga", 0.0, 0.5, 0.2242], ["Ga", 0.1667, 0.8333, 0.2242], ["Ga", 0.0, 0.0, 0.2242], ["Ga", 0.1667, 0.3333, 0.2242], ["Ga", 0.3333, 0.6667, 0.2242], ["Ga", 0.3333, 0.1667, 0.2242], ["Ga", 0.5, 0.5, 0.2242], ["Ga", 0.6667, 0.8333, 0.2242], ["Ga", 0.5, 0.0, 0.2242], ["Ga", 0.6667, 0.3333, 0.2242], ["Ga", 0.8333, 0.6667, 0.2242], ["Ga", 0.8333, 0.1667, 0.2242], ["N", 0.1667, 0.6667, 0.238], ["N", 0.3333, 1.0, 0.238], ["N", 0.1667, 0.1667, 0.238], ["N", 0.3333, 0.5, 0.238], ["N", 0.5, 0.8333, 0.238], ["N", 0.5, 0.3333, 0.238], ["N", 0.6667, 0.6667, 0.238], ["N", 0.8333, 1.0, 0.238], ["N", 0.6667, 0.1667, 0.238], ["N", 0.8333, 0.5, 0.238], ["N", 0.0, 0.8333, 0.238], ["N", 1.0, 0.3333, 0.238], ["H", 0.3333, 1.0, 0.26], ["H", 0.1667, 0.1667, 0.26], ["H", 0.3333, 0.5, 0.26], ["H", 0.5, 0.8333, 0.26], ["H", 0.6667, 0.6667, 0.26], ["H", 0.6667, 0.1667, 0.26], ["H", 0.8333, 0.5, 0.26], ["H", 0.0, 0.8333, 0.26], ["H", 1.0, 0.3333, 0.26], ["O", 0.9325, 0.8731, 0.7757], ["O", 0.097, 0.1237, 0.7386], ["P", 0.0441, 0.6493, 0.8867], ["P", 0.5099, 0.4211, 0.8629], ["O", 0.6696, 0.2975, 0.9628], ["O", 0.7351, 0.6783, 0.7411], ["O", 0.5445, 0.5979, 0.7021], ["O", 0.3064, 0.1517, 0.9629], ["O", 0.5203, 0.0236, 0.6424], ["P", 0.143, 0.6706, 0.9498], ["O", 0.8672, 0.4242, 0.7661], ["O", 0.0728, 0.2175, 0.8535], ["O", 0.0178, 0.5325, 0.9605], ["O", 0.1881, 0.0275, 0.8163], ["O", 0.2799, 0.6763, 0.9592], ["Sc", 0.3202, 0.7327, 0.8382], ["O", 0.6838, 0.6924, 0.9228], ["O", 0.4476, 0.4773, 0.6463], ["Sc", 0.7564, 0.0435, 0.8922], ["O", 0.5662, 0.3255, 0.8715], ["P", 0.1762, 0.1495, 0.9499], ["O", 0.3253, 0.2137, 0.6446], ["P", 0.1755, 0.4335, 0.7798], ["O", 0.1363, 0.6801, 0.9165], ["O", 0.524, 0.0337, 0.9613], ["O", 0.8423, 0.1732, 0.6472], ["Sc", 0.0385, 0.6594, 0.6745], ["O", 0.3897, 0.3514, 0.8419], ["O", 0.4317, 0.4432, 0.8915], ["O", 0.183, 0.3357, 0.6456], ["O", 0.5483, 0.8957, 0.7737], ["O", 0.4528, 0.0902, 0.6897], ["O", 0.7883, 0.9088, 0.8705], ["Sc", 0.2856, 0.2889, 0.7346], ["O", 0.2172, 0.7661, 0.6993], ["Sc", 0.9063, 0.2064, 0.8305], ["O", 0.3699, 0.7005, 0.6436], ["Sc", 0.7996, 0.4228, 0.7256], ["Sc", 0.7413, 0.332, 0.8869], ["O", 0.1755, 0.2851, 0.9602], ["P", 0.6955, 0.5679, 0.9408], ["O", 0.4334, 0.6247, 0.9224], ["Sc", 0.524, 0.6875, 0.6664], ["O", 0.0175, 0.843, 0.686], ["O", 0.624, 0.2026, 0.7301], ["O", 0.2113, 0.449, 0.9022], ["P", 0.2707, 0.6647, 0.7084], ["O", 0.3775, 0.1723, 0.734], ["P", 0.6231, 0.9244, 0.803], ["O", 0.767, 0.7758, 0.6754], ["O", 0.3423, 0.3158, 0.7822], ["O", 0.0411, 0.0209, 0.9617], ["P", 0.4446, 0.474, 0.7834], ["O", 0.1419, 0.7993, 0.962], ["O", 0.8765, 0.943, 0.7167], ["P", 0.6608, 0.1629, 0.9507], ["P", 0.3169, 0.3357, 0.658], ["P", 0.4644, 0.1144, 0.7223], ["O", 0.4201, 0.7446, 0.6955], ["P", 0.8761, 0.9038, 0.8029], ["O", 0.922, 0.1481, 0.9129], ["Sc", 0.6587, 0.0347, 0.7382], ["O", 0.7184, 0.0782, 0.8075], ["O", 0.5214, 0.8517, 0.8276], ["O", 0.8208, 0.6547, 0.9608], ["O", 0.113, 0.5321, 0.7846], ["O", 0.6105, 0.8779, 0.9174], ["P", 0.959, 0.097, 0.7257], ["Sc", 0.0949, 0.2375, 0.8951], ["Sc", 0.8031, 0.9956, 0.6732], ["O", 0.7181, 0.4865, 0.9184], ["O", 0.3372, 0.5349, 0.7899], ["Sc", 0.0894, 0.8394, 0.8012], ["O", 0.176, 0.39, 0.7493], ["O", 0.9573, 0.9539, 0.645], ["O", 0.7843, 0.2023, 0.865], ["O", 0.6673, 0.3297, 0.6448], ["O", 0.8951, 0.6937, 0.6443], ["Sc", 0.3711, 0.8749, 0.6655], ["O", 0.9432, 0.4935, 0.8859], ["O", 0.9589, 0.6207, 0.803], ["O", 0.8431, 0.3365, 0.6927], ["O", 0.3087, 0.3314, 0.6902], ["O", 0.1071, 0.3179, 0.8016], ["O", 0.623, 0.4362, 0.7205], ["O", 0.786, 0.1508, 0.9622], ["O", 0.984, 0.176, 0.6964], ["Sc", 0.0044, 0.3491, 0.673], ["O", 0.1598, 0.6978, 0.8642], ["Sc", 0.9531, 0.795, 0.7331], ["O", 0.1267, 0.8269, 0.7576], ["P", 0.58, 0.7469, 0.9318], ["O", 0.471, 0.5022, 0.7489], ["O", 0.9296, 0.6164, 0.7131], ["Sc", 0.6613, 0.1883, 0.6692], ["O", 0.5783, 0.753, 0.9645], ["O", 0.6666, 0.1708, 0.9179], ["O", 0.6541, 0.8624, 0.6436], ["O", 0.2852, 0.6626, 0.7407], ["O", 0.714, 0.8479, 0.8003], ["P", 0.361, 0.5369, 0.8938], ["P", 0.608, 0.5626, 0.7269], ["O", 0.1682, 0.5239, 0.695], ["Sc", 0.2988, 0.8202, 0.7641], ["O", 0.8979, 0.8166, 0.8261], ["P", 0.9086, 0.8172, 0.6631], ["O", 0.4315, 0.976, 0.7371], ["O", 0.6678, 0.0153, 0.6966], ["O", 0.5608, 0.4917, 0.9591], ["O", 0.9087, 0.383, 0.8178], ["O", 0.1914, 0.8216, 0.6452], ["O", 0.3893, 0.6309, 0.8683], ["O", 0.2615, 0.8031, 0.8064], ["O", 0.0145, 0.5038, 0.6462], ["O", 0.9714, 0.7345, 0.8862], ["P", 0.9483, 0.4868, 0.7936], ["O", 0.186, 0.1465, 0.9177], ["Sc", 0.8085, 0.7533, 0.866], ["Sc", 0.1971, 0.2001, 0.8218], ["O", 0.8676, 0.1292, 0.7457], ["O", 0.9486, 0.0573, 0.8097], ["O", 0.5731, 0.5443, 0.7997], ["O", 0.6294, 0.5684, 0.8578]]}, "definitions": "The barrier for holes is the channel's valence edge less the insulator's, and that for electrons is the insulator's conduction edge less the channel's. By our own rule, the glass's valence edge passes over one filled level for every 20 anions, which in oxides usually puts it 0.2 to 0.7 eV under the highest, and with nitrogen can put it further. Its conduction edge passes over up to as many empty levels that are spread over fewer than ten atoms.", "run_times": ["r²SCAN and HSE06 on the channel's crystal (4 atoms): 11 s on 16 vCPUs (Intel Xeon).", "melt, quench and vibrations of the glass with PET-MAD, 6 runs (108 atoms): 1,776 to 3,409 s each on 4 vCPUs (AMD EPYC).", "r²SCAN relaxation of the glass in the DFT code, 6 runs (108 atoms): 344 to 529 s each on 16 vCPUs (AMD EPYC, Intel Xeon).", "levels of the glass in the DFT code, once with HSE06 and twice with dielectric-dependent PBE0, 6 runs (108 atoms): 253 to 721 s each on 16 vCPUs (AMD EPYC, Intel Xeon).", "melt and quench of the insulator on the channel with PET-MAD, 10 runs (291 atoms): 1,222 to 1,994 s each on 16 vCPUs (AMD EPYC).", "r²SCAN relaxation of the stack in the DFT code, 10 runs (381 atoms): 354 to 1,267 s each on 16 vCPUs (AMD EPYC, Intel Xeon)."]}